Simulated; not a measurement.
{"formula": "Ti12SnSb3", "space_group": "Pmmm", "property": "a calculation that gave no result", "of": {"calculation": "magnetocrystalline anisotropy", "settings": {"functional": "r2SCAN", "self-consistent": false}}, "method": {"name": "magnetocrystalline anisotropy, for the crystal as relaxed in r²SCAN", "program": "dft"}, "notes": ["The remaining notes are on the crystal's structure and ground state.", "r²SCAN can give a metal moments that are too large, or that the real one lacks, and can choose the wrong order."], "structure": {"cell": {"a": 5.235, "b": 5.243, "c": 10.47}, "sites": [["Ti", "2m", 0, 0.2518, 0], ["Ti", "2n", 0, 0.2496, 0.5], ["Ti", "2s", 0.5, 0, 0.1252], ["Ti", "2s", 0.5, 0, 0.3753], ["Ti", "4x", 0.2513, 0.5, 0.2509], ["Sn", "1f", 0.5, 0.5, 0], ["Sb", "1h", 0.5, 0.5, 0.5], ["Sb", "2q", 0, 0, 0.2501]], "relaxed_in": "r²SCAN", "starting_structure": "a calculated one from the Alexandria database"}, "ground_state": {"method": "r²SCAN", "program": "dft", "energy_above_hull_meV_per_atom": 3, "magnetic_order": "ferromagnetic"}, "notes_on_the_results": {"notes": ["The anisotropy is not settled, since the spins' response to spin–orbit coupling could not be solved."]}, "run_times": {"this_calculation": ["r²SCAN single point with force-theorem magnetic anisotropy, stopped by an error (16 atoms, 128 k-points, spin-polarised): 77 s on 16 vCPUs (AMD EPYC)."]}}